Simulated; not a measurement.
{"formula": "Hf3Mn2Co7", "space_group": "R-3m", "property": "relaxed structure and formation energy", "method": {"name": "r²SCAN", "program": "dft", "known_error": "On magnetic metals in our tests, it missed measured formation enthalpies by 0.08 eV per atom and volumes by 2% on average. Its competing phases and elements may have used any of our builds. Put on one zero, their energies agreed within 0.13 meV per atom in nine of ten, but about one magnetic run in fifty ended in another state."}, "notes": ["A learned potential took the relaxation's first steps, and DFT finished it. No distortion of lower symmetry was looked for, except any that an order of spins or orbitals brings, so the crystal may be unstable against one.", "The values with spin–orbit coupling rest on a further run, with no atom moved and the spins started along c. All the others leave it out.", "The hull is built from a list of measured and predicted phases of these elements, in the same method. Most of those were relaxed by a learned potential and then loosely by DFT, which in a few left the potential's cell as it was.", "In our tests the cohesive energies of 22 transition metals missed by 0.4 eV per atom on average, and a compound carries its elements' errors in proportion.", "The states at the Fermi level are averaged over about 0.1 eV.", "A label such as Hf1 counts that element's sites, in the structure's order.", "The formation energy is relative to hcp Hf, antiferromagnetic δ-Mn (lower in r²SCAN than its usual form) and ferromagnetic fcc Co (lower in r²SCAN than its usual form).", "Our list of phases has no other structure of this formula, so none was compared.", "r²SCAN puts the magnetic metals Cr, Fe and Co too low in energy beside many of their compounds, so one that has been made can seem unstable, most of all where that element is among its competing phases. In our tests, the formation energies of CoSb, Co₂P, Zr₂Co, HfCo₂, FeGe, FeSi and Cr₃Si lay about 0.1 to 0.2 eV per atom above measured ones, but those of Pt's alloys with Cr or Fe (CrPt₃, FePt, FePt₃ and Fe₃Pt) lay about as far below.", "r²SCAN can give a metal moments that are too large, or that the real one lacks, and can choose the wrong order."], "values": {"formation_energy_eV_per_atom": -0.211, "energy_above_hull_meV_per_atom": 100, "cohesive_energy_eV_per_atom": 5.1, "band_gap_eV": 0.0, "states_at_fermi_level_per_eV_per_atom": 0.8, "unenhanced_sommerfeld_coefficient_mJ_per_K2_per_mol_of_atoms": 1.88, "density_g_per_cm3": 10.81, "volume_Å3_per_atom": 13.55, "magnetic_order": "ferromagnetic", "kind_of_order_is_decided_in_this_method": true, "net_moment_μB_per_formula_unit": 14.4, "formation_energy_with_spin_orbit_eV_per_atom": -0.214, "band_gap_with_spin_orbit_eV": 0.0, "states_at_fermi_level_with_spin_orbit_per_eV_per_atom": 0.77, "dimensions_of_bonding": 3, "is_polar": false, "nearest_neighbours_Å": {"Co–Co": 2.37, "Mn–Co": 2.45, "Hf–Co": 2.78, "Hf–Mn": 2.84}, "neighbours": {"Hf1": "6 Mn at 2.84 Å, 12 Co at 3.17 Å and 2 Hf at 3.30 Å", "Hf2": "12 Co (6 at 2.78, 3 at 2.84 and 3 at 2.90 Å) and 4 Hf (3 at 3.07 and 1 at 3.30 Å)", "Mn": "6 Co (3 at 2.45 and 3 at 2.46 Å), 3 Hf at 2.84 Å and 3 Mn at 2.84 Å", "Co1": "6 Co at 2.37 Å and 6 Hf at 2.90 Å [icosahedron]", "Co2": "5 Co (1 at 2.37, 2 at 2.43 and 2 at 2.49 Å), 2 Mn at 2.45 and 2.46 Å and 5 Hf (2 at 2.78, 1 at 2.84 and 2 at 3.17 Å) [icosahedron]"}, "lowest_mixture_of_other_formulas": [{"formula": "HfMnCo4", "space_group": "F-43m", "share_of_atoms": 0.5, "formation_energy_eV_per_atom": -0.26, "structure_is_from": "OQMD"}, {"formula": "HfMnCo2", "space_group": "Fm-3m", "share_of_atoms": 0.333, "formation_energy_eV_per_atom": -0.338, "structure_is_by_analogy": true}, {"formula": "HfCo", "space_group": "Pm-3m", "share_of_atoms": 0.167, "formation_energy_eV_per_atom": -0.412, "structure_is_from": "the Materials Project"}], "energy_above_that_mixture_meV_per_atom": 100}, "structure": {"cell": {"a": 4.915, "c": 23.311}, "sites": [["Hf", "3a", 0, 0, 0], ["Hf", "6c", 0, 0, 0.1414], ["Mn", "6c", 0, 0, 0.3339], ["Co", "3b", 0, 0, 0.5], ["Co", "18h", 0.1647, 0.8353, 0.2475]], "relaxed_in": "r²SCAN", "before_relaxation": {"source": "a calculated one from the Alexandria database", "space_group": "R-3m", "cell": {"a": 4.865, "c": 23.204}, "sites": [["Hf", "3a", 0, 0, 0], ["Hf", "6c", 0, 0, 0.1386], ["Mn", "6c", 0, 0, 0.3343], ["Co", "3b", 0, 0, 0.5], ["Co", "18h", 0.1641, 0.8359, 0.2498]]}}, "notes_on_the_results": {"notes": ["The relaxed crystal is itself among the listed phases, one from Alexandria."]}, "run_times": {"relaxation_and_ground_state": ["The learned potential PET-OMat, first guess at the structure, which DFT may not use (12 atoms): 12 s on 4 vCPUs (AMD EPYC).", "r²SCAN single point, 2 runs (12 atoms, spin-polarised): 35 s (64 k-points) and 54 s (256 k-points, light settings) on 4 vCPUs (AMD EPYC).", "r²SCAN relaxation, 3 runs (spin-polarised): from 19 s (12 atoms, 256 k-points, 6 steps) to 58 s (24 atoms, 128 k-points, 6 steps) on 16 vCPUs (AMD EPYC), summing to 2.2 min.", "r²SCAN single point, 6 runs (12 atoms, 256 k-points, spin-polarised, light settings): 23 to 50 s each on 4 vCPUs (AMD EPYC), summing to 3.5 min.", "r²SCAN single point, 8 runs (spin-polarised): from 17 s (24 atoms, 128 k-points, light settings) to 97 s (24 atoms, 338 k-points) on 16 vCPUs, summing to 5.0 min.", "r²SCAN single point with band energies (12 atoms, 500 k-points, bands at 154 k-points, spin-polarised): 34 s on 16 vCPUs (AMD EPYC).", "r²SCAN single point with density of states (12 atoms, 108 k-points, 864-point k-mesh for the density of states, spin-polarised): 12 s on 16 vCPUs (AMD EPYC).", "r²SCAN+SOC single point with density of states (12 atoms, 108 k-points, 864-point k-mesh for the density of states): 52 s on 16 vCPUs (AMD EPYC).", "Together these used 2.7 vCPU-hours."]}}